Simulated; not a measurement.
{"compound": "Fe(C12H13)(C5H5)", "formula": "C17H18Fe", "g_per_mol": 278.2, "ligands_with_charges_guessed_from_their_bond_lengths": {"C12H13": "C1=CC(CCc2ccc[cH-]2)=CC1, bound by 5 C", "C5H5": "c1cc[cH-]c1, bound by 5 C"}, "crystal": "The start is a measured structure (at 150 K, David E. Herbert et al., 2008, doi:10.1021/ja077334+; COD 4111375). Some of its sites were disordered, and only one of each was kept. As it's used here, it's in P2_1/c and is made of molecules, with 4 C17H18Fe in a primitive cell.", "method": "Plane-wave PAW DFT in VASP 6.6.1, at 520 eV, without spin–orbit coupling. rev-vdW-DF2 relaxed the crystal, with its cell and in its starting symmetry unless a mode at Γ proved clearly unstable, and the free molecule. r²SCAN-D4, r²SCAN+rVV10 and, in all but the dearest crystals, PBE0-D4 are single points on those structures. The compound is taken to stay this crystal and to evaporate whole: melting, other crystal forms, the loss of a ligand and decomposition weren't calculated, so a value doesn't show that it can be sublimed. Each molecule is in a cube that keeps it over 9 Å from its images, with a dipole correction. The crystal's k-mesh is 2×2×1 for its energies, in a primitive cell of 7.4×10.5×16.4 Å, and repeats over at least 10.5 Å for its relaxation. PBE0's exact exchange is cut off at 7 Å in both phases. No larger or smaller molecule was tried in the vapour. Its vibrations weren't calculated, so it has no vapour pressure, and the crystal's stability is untested.", "known_errors": ["In a check against measurements, rev-vdW-DF2 met our marks for enthalpies and temperatures, but missed our mark for changes between like compounds. They're mostly halides, carbonyls, cyclopentadienyls and β-diketonates, with no amide or alkoxide. Some vibrations, single points and gases' shapes were redone after its first scores.", "On 69 measured crystals the enthalpy's mean error was 13% in rev-vdW-DF2, 13% in r²SCAN-D4, 19% in r²SCAN+rVV10 and 11% in PBE0-D4, with biases of +8%, +3%, +17% and +3%. Part of that is the measurements', as two of one compound differ by 13% on average, in the 39 that have several. In rev-vdW-DF2 the change between 92 like pairs was off by 14 kJ/mol (81% of its mean size), with the right sign in 40 of the 53 changes of 10 kJ/mol or more.", "On 29, the kelvins at which a measured pressure is reached were off by 8%, 12%, 8% and 12%, in that order of methods, and the pressures by a mean 1.0, 1.6, 1.0 and 1.7 powers of ten. For the 16 metal-organics, hypothetical packings included, log10 of the calculated pressure over the measured one averaged +1.2, +1.9, +0.1 and +2.4, and 9 M(acac)3's entropies of sublimation were 12 to 20% too high, which r²SCAN+rVV10's high enthalpies offset.", "Hypothetical packings were off by 24% in 25 enthalpies and 15% in 6 temperatures, in rev-vdW-DF2. The worst temperature, ZrBr4's, was off by -44%.", "A second DFT program, our DFT code, repeated 44 early crystals' static energies on the same structures. It differed by a mean 1.5% in r²SCAN+rVV10, but was always lower in rev-vdW-DF2: by 4 to 7% for compounds with carbon, and by up to 18% for halides.", "In small crystals, 680 eV (six tested) or finer grids (five) moved the static energies by 0.6% at most. Another 3 Å on the least vacuum and the mesh's least repeat (eleven) moved them by up to 0.3%, or 2% in SbI3. A larger cell for the vibrations moved six crystals' entropies by up to 1.6%, and their lowest optical modes by up to 7%, but in 39 whose first cell had forces of over 0.04 eV/Å it moved the entropy by up to 6%, and in 17 of those a low mode by 10 to 58%. ", "For a random 30 early molecules of over 35 atoms, a longer search of the gas's shapes, from another seed, gained at most 0.6 kJ/mol (0.3% of the static energy). "], "spin": {"net_unpaired_electrons": "0", "about": "No other spin of the crystal's own molecule was calculated."}, "sublimation": [{"change": "Fe(C12H13)(C5H5), crystal → Fe(C12H13)(C5H5), gas", "static_energy_kJ_per_mol": {"rev-vdW-DF2": 124.5, "r²SCAN-D4": 113.4, "r²SCAN+rVV10": 129.8, "PBE0-D4": 110.9, "range": "18.9 kJ/mol, 16% of their mean size"}, "enthalpy_at_298_K_kJ_per_mol_guessed_as_2RT_less": {"rev-vdW-DF2": 119.5, "r²SCAN-D4": 108.4, "r²SCAN+rVV10": 124.8, "PBE0-D4": 106.0, "range": "18.8 kJ/mol, 16% of their mean size"}}], "parts_of_the_first_static_energy_kJ_per_mol": {"parting_the_rigid_molecules_in_rev-vdW-DF2": 126.2, "their_relaxing_in_the_gas_in_rev-vdW-DF2": -1.8, "the_D4_term_of_r²SCAN-D4": 73.6, "the_D4_term_of_PBE0-D4": 122.4}, "in_rev-vdW-DF2": {"mean_bonds_Å": {"measured": {"Fe–C": 2.044}, "relaxed_crystal": {"Fe–C": 2.036}, "gas": {"Fe–C": 2.033}}, "crystal": {"density_g_per_cm3": 1.456, "short_contacts_between_molecules_Å": {"H···H": 2.07, "C···H": 2.7, "C···C": 3.5, "Fe···C": 4.2}, "space_group": "P2_1/c", "hall_symbol": "-P 2ybc", "cell_Å_and_degrees": [10.466, 7.419, 18.592, 90.0, 118.453, 90.0], "fractional_sites": "Fe 0.1598 0.9647 0.4177; C 0.4973 0.8126 0.2162; C 0.5600 0.8915 0.1750; C 0.3122 0.9701 0.1126; C 0.3424 0.8614 0.1775; C 0.4472 0.9990 0.1052; C 0.2405 0.8045 0.2088; C 0.2655 0.9141 0.2851; C 0.1694 0.2367 0.4315; C 0.1143 0.1556 0.4814; C 0.3110 0.1637 0.4560; C 0.2222 0.0326 0.5366; C 0.3435 0.0371 0.5208; C 0.9710 0.8318 0.3445; C 0.0807 0.7086 0.3982; C 0.0255 0.9221 0.2964; C 0.2025 0.7226 0.3829; C 0.1694 0.8558 0.3201; H 0.5518 0.7245 0.2695; H 0.6733 0.8801 0.1887; H 0.2076 0.0317 0.0719; H 0.4339 0.9533 0.0452; H 0.4755 0.1439 0.1086; H 0.2556 0.6596 0.2248; H 0.1271 0.8226 0.1608; H 0.3807 0.9025 0.3320; H 0.2460 0.0578 0.2679; H 0.1129 0.3330 0.3822; H 0.0086 0.1801 0.4774; H 0.3791 0.1963 0.4282; H 0.2139 0.9469 0.5817; H 0.4411 0.9555 0.5519; H 0.8665 0.8551 0.3424; H 0.0743 0.6223 0.4438; H 0.9706 0.0287 0.2517; H 0.3045 0.6488 0.4147"}, "gas": {"Fe(C12H13)(C5H5)": {"search": "The learned potential OrbMol-v2 relaxed 40 shaken starts, with any groups turned, and no other isomer tried. DFT relaxed the shape that it has in the crystal's start, and the potential's lowest. The first ended lower, by 0.9 kJ/mol. One ring was then turned halfway to its next atom and it was relaxed again, which gained under 0.3 kJ/mol, if anything.", "ligand_atoms_at_bonding_distance": "Fe has 10 C", "dipole_D": 0.48, "structure_Å": "Fe -1.174 1.206 1.011; C 1.701 -2.771 -2.970; C 2.298 -3.962 -3.198; C 3.561 -2.740 -1.630; C 2.484 -1.999 -1.993; C 3.541 -4.050 -2.361; C 2.091 -0.645 -1.492; C 0.813 -0.691 -0.621; C -1.704 0.119 2.646; C -2.299 1.423 2.694; C -2.145 -0.525 1.444; C -3.108 1.584 1.522; C -3.013 0.380 0.750; C 0.267 2.638 1.090; C -0.542 2.799 -0.082; C 0.853 1.331 1.044; C -0.453 1.591 -0.847; C 0.405 0.671 -0.152; H 0.781 -2.413 -3.438; H 1.960 -4.746 -3.875; H 4.336 -2.446 -0.922; H 4.445 -4.199 -2.982; H 3.512 -4.914 -1.669; H 1.908 0.036 -2.343; H 2.913 -0.206 -0.904; H -0.008 -1.149 -1.200; H 0.996 -1.352 0.244; H -1.018 -0.298 3.381; H -2.144 2.168 3.471; H -1.851 -1.517 1.105; H -3.674 2.473 1.253; H -3.496 0.195 -0.208; H 0.391 3.368 1.888; H -1.140 3.674 -0.331; H 1.501 0.891 1.801; H -0.973 1.385 -1.782"}}}, "run_times": ["r²SCAN single point on a molecule, to choose its spin, in VASP (36 atoms): 70 s on 16 vCPUs (AMD EPYC).", "rev-vdW-DF2 relaxation of a crystal and its cell in VASP (144 atoms): 1,888 s on 16 vCPUs (Intel Xeon).", "single points on a crystal, up to r²SCAN+rVV10, in VASP (144 atoms): 394 s on 16 vCPUs (Intel Xeon).", "single points on a crystal, up to PBE0, in VASP (144 atoms): 2,730 s on 16 vCPUs (Intel Xeon).", "rev-vdW-DF2 single point on a molecule in its crystal's shape, in VASP (36 atoms): 149 s on 16 vCPUs (AMD EPYC).", "a search of a molecule's shapes, with the learned potential OrbMol-v2 (36 atoms): 260 s on 8 vCPUs (AMD EPYC).", "rev-vdW-DF2 relaxation of a molecule in VASP, 3 runs (36 atoms): 1,164 to 1,591 s each on 16 vCPUs (AMD EPYC, Intel Xeon).", "single points on a molecule, up to r²SCAN+rVV10, in VASP (36 atoms): 347 s on 16 vCPUs (Intel Xeon).", "single points on a molecule, up to PBE0, in VASP (36 atoms): 244 s on 16 vCPUs (AMD EPYC)."]}